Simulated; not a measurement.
{"formula": "Mn7Al12", "space_group": "P-1", "property": "electric field gradients and quadrupole couplings", "method": {"name": "r²SCAN", "program": "dft", "known_error": "In our tests on 74 crystals, none a known magnet or with a U, 83 quadrupole couplings lay typically 10% from the measured ones, but small ones can be far off, and in four salts with nearly degenerate d orbitals Fe's Mössbauer splittings were mostly 1.6 to 3 times too large."}, "notes": ["The gradients are for atoms at rest. Vzz is the tensor's principal value of largest size. A coupling is the size of eQVzz/h, for the isotope's tabulated quadrupole moment Q (Stone, IAEA, INDC(NDS)-0833, 2021). A site's number counts its element's sites in the structure's order.", "The gradients are those of the magnetic state, whose order, uneven filling of the orbitals or slight distortion can give a site a gradient or an asymmetry that the structure's symmetry forbids. Where it makes a site's atoms differ, the largest is given. An NQR line leaves out the hyperfine field of that order, which would split it.", "The remaining notes are on the crystal's structure and ground state.", "A non-collinear magnetic order, of which none was calculated, may be lower.", "r²SCAN can give a metal moments that are too large, or that the real one lacks, and can choose the wrong order.", "r²SCAN's large moments on Mn made several metals' volumes over 5% too large in our tests."], "caution": "Some of these results are doubtful; see the notes after them.", "structure": {"cell": {"a": 4.931, "b": 6.551, "c": 8.937, "alpha": 87.98, "beta": 74.37, "gamma": 83.13}, "sites": [["Mn", "1a", 0, 0, 0], ["Mn", "2i", 0.1355, 0.1577, 0.4191], ["Mn", "2i", 0.1725, 0.4729, 0.5912], ["Mn", "2i", 0.2228, 0.3437, 0.8804], ["Al", "2i", -0.0061, 0.7028, 0.8262], ["Al", "2i", 0.0443, 0.1178, 0.7093], ["Al", "2i", 0.3128, 0.663, 0.0364], ["Al", "2i", 0.4036, 0.8133, 0.4693], ["Al", "2i", 0.407, 0.4504, 0.2969], ["Al", "2i", 0.483, 0.0187, 0.1627]], "relaxed_in": "r²SCAN", "starting_structure": "a guess, made by putting other elements into another crystal's structure, and relaxing or resizing it with learned potentials"}, "values": {"sites": {"Mn1": {"Vzz_1e21_V_per_m2": 5.84, "asymmetry": 0.83, "isotope": "55Mn", "quadrupole_coupling_size_MHz": 46.6, "highest_NQR_line_MHz": 12.7}, "Mn2": {"Vzz_1e21_V_per_m2": -4.18, "asymmetry": 0.52, "isotope": "55Mn", "quadrupole_coupling_size_MHz": 33.3, "highest_NQR_line_MHz": 9.55}, "Mn3": {"Vzz_1e21_V_per_m2": 4.97, "asymmetry": 0.14, "isotope": "55Mn", "quadrupole_coupling_size_MHz": 39.7, "highest_NQR_line_MHz": 11.9}, "Mn4": {"Vzz_1e21_V_per_m2": 3.75, "asymmetry": 0.58, "isotope": "55Mn", "quadrupole_coupling_size_MHz": 29.9, "highest_NQR_line_MHz": 8.5}, "Al1": {"Vzz_1e21_V_per_m2": 3.94, "asymmetry": 0.63, "Vzz_axis": "at 84° to its shortest bond (to Mn)", "isotope": "27Al", "quadrupole_coupling_size_MHz": 14.0, "highest_NQR_line_MHz": 3.93}, "Al2": {"Vzz_1e21_V_per_m2": 4.64, "asymmetry": 0.41, "Vzz_axis": "at 86° to its shortest bond (to Mn)", "isotope": "27Al", "quadrupole_coupling_size_MHz": 16.4, "highest_NQR_line_MHz": 4.78}, "Al3": {"Vzz_1e21_V_per_m2": 2.65, "asymmetry": 0.96, "Vzz_axis": "at 58° to its shortest bond (to Mn)", "isotope": "27Al", "quadrupole_coupling_size_MHz": 9.4, "highest_NQR_line_MHz": 2.5}, "Al4": {"Vzz_1e21_V_per_m2": 3.33, "asymmetry": 0.69, "Vzz_axis": "at 80° to its shortest bond (to Mn)", "isotope": "27Al", "quadrupole_coupling_size_MHz": 11.8, "highest_NQR_line_MHz": 3.29}, "Al5": {"Vzz_1e21_V_per_m2": -3.64, "asymmetry": 0.58, "Vzz_axis": "towards a neighbouring Mn", "isotope": "27Al", "quadrupole_coupling_size_MHz": 12.9, "highest_NQR_line_MHz": 3.66}, "Al6": {"Vzz_1e21_V_per_m2": -3.24, "asymmetry": 0.55, "Vzz_axis": "at 22° to its shortest bond (to Mn)", "isotope": "27Al", "quadrupole_coupling_size_MHz": 11.5, "highest_NQR_line_MHz": 3.27}}}, "ground_state": {"method": "r²SCAN", "program": "dft", "energy_above_hull_meV_per_atom": 57, "magnetic_order": "antiferromagnetic"}, "notes_on_the_results": {"notes": ["By Löwdin's projections, Al1's p orbital along the axis of Vzz holds 0.61 electrons, and the two across it 0.86 each on average; Al2's p orbital along the axis of Vzz holds 0.58 electrons, and the two across it 0.86 each on average; Al5's p orbital along the axis of Vzz holds 0.92 electrons, and the two across it 0.70 each on average. These counts move charge from anions to cations, so they compare only between sites with like neighbours, and to about 0.03 electron. In our tests such counts followed large changes of a gradient, but not always those of about 10%.", "At Mn1, Mn2, Mn3 and Mn4, a coarser mesh of k-points may change the gradient by up to a quarter, or by 0.04 × 10²¹ V/m² where it is small.", "Where the asymmetry is near 1, Vzz's sign and axis say little."]}, "run_times": {"this_property": ["r²SCAN single point with electric field gradients, 2 runs (38 atoms, spin-polarised): 76 s (112 k-points) and 2.3 min (192 k-points) on 16 vCPUs (AMD EPYC).", "r²SCAN single point (38 atoms, 240 k-points, spin-polarised): 3.6 min on 16 vCPUs (AMD EPYC).", "Together these used 1.9 vCPU-hours."]}}